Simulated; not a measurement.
{"formula": "AuAlSe2", "space_group": "I-42m", "property": "effective masses", "method": {"name": "r²SCAN+rVV10 without spin–orbit coupling or phonons, as the bare bands' conductivity masses, averaged over each edge's carriers at 300 K", "program": "The DFT code and BoltzTraP2 26.3.1", "known_error": "In our tests against HSE06 with spin–orbit coupling, r²SCAN's mean masses were 8% off for the electrons of 12 semiconductors and 13% off for the holes of nine, which were mostly too light."}, "notes": ["A carrier's mass is the harmonic mean over directions.", "The distance to the next band is the least at one k-point, among the states within 0.1 eV of the edge.", "Spin–orbit coupling on its heavy atoms can change the masses markedly.", "Coordinates of k are in the reciprocal axes of the conventional cell.", "The remaining notes are on the crystal's structure and ground state.", "The gap in r²SCAN+rVV10 is typically 20 to 30% too narrow, by our tests.", "With spin–orbit coupling a gap in r²SCAN+rVV10 is usually too narrow, so it needn't be nearer the real one than the gap without."], "caution": "Some of these results are doubtful; see the notes after them.", "values": {"electron_mass_mₑ": 0.48, "electron_masses_by_direction_mₑ": {"in the ab plane": 0.55, "along c": 0.39}, "electron_density_of_states_mass_mₑ": 1.0, "effective_density_of_conduction_states_at_300_K_per_cm3": 2.6e+19, "conduction_bottom_at": "zone-boundary point k = (0, 0, 1)", "distance_to_the_next_conduction_band_eV": 0.19, "hole_mass_mₑ": 0.62, "hole_masses_by_direction_mₑ": {"in the ab plane": 2.6, "along c": 0.24}, "hole_density_of_states_mass_mₑ": 2.0, "effective_density_of_valence_states_at_300_K_per_cm3": 7e+19, "valence_top_at": "near k = (0.16, 0.01, 1)", "distance_to_the_next_valence_band_eV": 0.29}, "structure": {"cell": {"a": 5.603, "c": 12.926}, "sites": [["Au", "4e", 0, 0, 0.1084], ["Al", "4d", 0, 0.5, 0.25], ["Se", "8i", 0.2007, 0.2007, 0.3612]], "relaxed_in": "r²SCAN+rVV10", "starting_structure": "a calculated one from the Open Quantum Materials Database"}, "ground_state": {"method": "r²SCAN+rVV10", "program": "dft", "energy_above_hull_meV_per_atom": 91, "magnetic_order": "none"}, "notes_on_the_results": {"notes": ["HSE06 puts the conduction bottom near k = (0.09, 0.08, 1), so the electrons' masses may differ from these.", "The remaining notes are on the crystal's structure and ground state.", "Another structure of this formula, one built by analogy with a form of AuAlTe₂, in space group Ibam, lies 90 meV per atom below the crystal."]}, "run_times": {"this_property": ["r²SCAN+rVV10 single point with band energies, 2 runs (8 atoms, 75 k-points): 10 s (bands at 1 k-point) and 14 s (bands at 34 k-points) on 4 vCPUs (Intel Xeon).", "r²SCAN+rVV10 single point with band energies, 5 runs (8 atoms, 75 k-points): from 15 s (bands at 250 k-points) to 26 s (bands at 320 k-points) on 16 vCPUs (Intel Xeon), summing to 1.8 min.", "BoltzTraP2, band interpolation and Boltzmann transport (8 atoms, 5 bands, 685 irreducible k-points): 16 s on 4 vCPUs (AMD EPYC).", "Together these used 32 vCPU-minutes."]}}